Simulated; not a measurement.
{"film": "amorphous InGaZnO₄ of low density (5.53 g/cm³)", "defect": "one added H", "series": "Added H atoms in amorphous InGaZnO₄ of low density (5.53 g/cm³), from site to site", "method": "Plane-wave PAW DFT in our DFT code, at the one k-point (¼, ¼, ¼) and at the film's own fixed lattice. r²SCAN found the structures, with the middle of a smooth cutoff at 330 eV in the searches and then at 540 eV. HSE06, DD-PBE0 and HISS are single points at those structures, at 510 eV. DD-PBE0 has 1/ε∞ = 0.292 of exact exchange, by the film's calculated ε∞, and HISS is a double range-separated hybrid. An even number of electrons was relaxed without spin, and then tested for a lower magnetic state in r²SCAN, but in the hybrids only at saddles with a narrow gap. \"HSE06, relaxed\" is no single point, but has each structure converged again in HSE06. At each charge DFT relaxed starting structures about the site, and for a full shell that stayed there a learned potential proposed more. The lowest form at the site was taken, which needn't be the lowest in the cell. Where hops were searched, it then settled, step by step, into any lower minimum that it reaches with its electrons kept, either over less than 0.2 eV or, if that minimum is no hop away, by a way no higher than its lowest hop. Values are for the settled form unless they say otherwise. H was searched throughout one sphere, of radius 3.5 Å about an O, so its forms lie at different places. At +1 it's a hydroxyl. At −1 it was searched as H⁻ on metal, and separately as a hydroxyl beside two electrons that metals trap within 4.2 Å of the H, and a level takes the lower of those in each method unless it says otherwise. That second search mostly began by drawing two metals together as the O between them made way. It had no learned potential, hops or settling, so how fast its form arises is unknown, and charge 0 wasn't started from it. A formation energy has the Fermi level at the conduction edge, counts O from ½O₂ and H from ½H₂ at rest, and has Kumagai and Oba's correction for a charge's images. A level (q/q′) is the Fermi level at which those charges tie. Levels are counted from the same method's conduction edge in the perfect cell, with its atoms at rest, so a negative one is in the gap and a positive one in the band. That edge is at Γ, from a 2×2×2 mesh. Electrons that spread over more than a quarter of the atoms are the band's, and give no value. Atoms' shares and charges, lengths and harmonic wavenumbers are r²SCAN's. A free energy adds the ideal gas and three modes for each atom that comes or goes, and no other change in the film's vibrations or edges. To see whether the glass itself had relaxed, each full shell's form was undone, with any missing O put back in the best of up to 25 holes. A form one hop away wasn't, and may include such a gain. It's the end of one of the lowest few hops, and others may end lower. In, Ga and Zn count as bonded to O within 2.65, 2.35 and 2.5 Å, and to H within 2.45, 2.2 and 2.25. A bond to O is broken or made if it passes that by 0.15 Å on both sides. Coordinates are in Å from the O, the vacant site, the H or the middle of two H.", "film's_making": "The film is modelled by 8 cubic, periodic and stoichiometric cells of 168 atoms, with no surface and no hydrogen of their own. A learned potential cooled each from a melt, at 10 K/ps from 1,900 to 700 K, in a swollen box that it then released, which left it less dense, with wider voids. r²SCAN relaxed the cells to zero pressure, though a cube keeps a shear stress of about 1 GPa, and aged them: it put a vacancy (neutral, and +2) or a proton at each O, or a hydride beside each metal atom, relaxed, undid that and relaxed again, and kept any form that was over 0.04 eV lower with no O–O or metal–metal bond. A wider search can still find lower ones. A sputtered or ALD film isn't made so, and its structure may differ.", "known_errors": "At 34 sites r²SCAN's search was repeated with twice the effort and another seed. Of their 60 forms, 49 kept their energy within 0.05 eV. Seven came out lower, by up to 0.4 eV (about 30% of r²SCAN's gap), and four higher, by up to 0.75. Forms in five compositions were relaxed again in cells eight times as large, in r²SCAN at the lower cutoff and with no new search. Some bare vacancies then gave their electrons to the band, and fell by 0.4 to 1.5 eV (30% of r²SCAN's gap or more), so the small cell can hold forms that a film wouldn't. They were all three neutral ones whose filled level lay within 0.3 eV of the conduction edge, three of 13 from there to 0.7, and seven of nine at +1 within 0.6, but none of 13 deeper forms. With electrons kept at the defect, 39 levels moved by 0.05 eV (root mean square; 4% of that gap), and 81 formation energies by 0.06, but 20 others, in which more than five atoms move over 0.5 Å, by 0.18 (15%). At the same structures, 16 r²SCAN levels differed in VASP by 0.04 eV, and 40 formation energies by 0.07 (root mean squares; 3 and 5% of the gap). From each method's conduction edge, 29 levels lay on average 0.57 eV higher in r²SCAN than in the RPA with G₀W₀'s edge, and 0.40 higher in HSE06 (19 and 14% of G₀W₀'s gap). DD-PBE0's and HISS's differed from the RPA's by 2 and 5% of it (root mean squares), though their gaps are 17% wider. Those tests were made before the hydroxyl was searched at −1. With about twice the starts its energy stayed within 0.05 eV at 17 of 24 sites, fell at six, by up to 0.3 eV (about 25% of r²SCAN's gap), and rose at one, by 0.4. A site then also starts from the whole cell's other minima, which lowered about one in eight, by a median of 0.3 eV and up to 1.2. Others may be missed by as much. In cells eight times as large, 20 forms with two electrons trapped beside one H were relaxed again too. Five of the nine whose filled level lay over r²SCAN's conduction edge or within 0.3 eV of it gave them to the band, but none of 11 deeper ones. With their electrons kept, their levels moved by 0.05 eV (root mean square; 3% of r²SCAN's gap). With the hydroxyl, 13 r²SCAN levels differed in VASP by 0.02 eV (2% of the gap), and 11 lay on average 0.57 eV over the RPA's, HSE06's 0.36 over, DD-PBE0's 0.04 under and HISS's 0.06 over (19, 12, 1 and 2% of G₀W₀'s gap). The correction for images puts its whole charge at the H, which by a model of two point charges lowers its level by about 0.02 eV.", "lab_check": "We found no measured thermodynamic level or formation energy of this defect in an amorphous film, so those and their trends with composition are unchecked. r²SCAN and HSE06 make H a shallow donor in crystalline ZnO, In₂O₃ and β-Ga₂O₃, as H or muonium is observed to be, while DD-PBE0 and HISS put its (+1/−1) level 0.3 eV under β-Ga₂O₃'s conduction edge. In dense amorphous InGaZnO₄ each method makes the lowest H⁺ stabler than the lowest H⁻ up to the conduction edge, in all eight cells, and in HSE06 no neutral atom was stable at any of 58 sites, as measured carriers and muons imply. A hydroxyl beside two trapped electrons, which was searched after that check, is stabler than the cell's lowest H⁺ at the edge in one of them in DD-PBE0 and HISS, and in none in r²SCAN or HSE06. With no bar set, H⁻'s filled level there (at the 50 or so sites where it stood out from the valence band) was on average 27% shallower in HSE06 than a measured state that grows with H but may be OH's, and 3 to 6% deeper in HISS and DD-PBE0. Five of hydrogen's harmonic wavenumbers in crystalline ZnO and In₂O₃ were 5.3% from measured ones in r²SCAN (root mean square, with the stretches' anharmonicity taken out), which just misses our bar of 5%. HSE06's gap of amorphous InGaZnO₄ is 21% under measured ones, and DD-PBE0's and HISS's are 8 to 9% over.", "cell": {"atoms": "In24 Ga24 Zn24 O96", "side_Å": 12.94, "film's_density_g/cm³": 5.53}, "site": "cell 2, site 166, an O that was chosen at random, apart from its cell's others", "cell's_gap_eV": {"r²SCAN": 1.25, "HSE06": 2.41, "DD-PBE0": 3.51, "HISS": 3.3, "HSE06, relaxed": 2.49}, "calculated_static_permittivity_in_the_correction": 11.0, "charges": [{"charge": "+1", "starting_structures": "57, of which 10 went to another place or bonding", "hydrogen_is": "a hydroxyl", "hydrogen": [{"nearest_O_Å": 0.988, "next_O_Å": 1.79, "between_those_O_Å": 2.69, "nearest_O's_metals": "Ga at 1.88 Å (4 O), In at 2.18 Å (5 O)", "Bader_charge_e": 0.63}], "from_the_chosen_site_Å": 3.02, "film's_change": {"furthest_move": "Zn by 0.94 Å", "move_over_0.5_Å": "1 Zn", "bonds_broken": "1 Zn–O", "bonds_made": "1 Zn–O"}, "atoms_within_3.5_Å_xyz": "H 0.00 0.00 0.00; O 0.48 0.42 -0.75; O -1.01 0.15 1.47; Ga 0.53 2.25 -0.32; In 0.96 -0.62 -2.60; In -2.51 1.35 0.51; O 1.25 2.36 1.38; O -1.20 2.82 -0.38; O 2.25 -1.88 -1.35; In -0.18 1.65 2.77; In -0.80 -1.40 2.86; Zn 3.18 -0.82 0.06; O 1.18 -2.07 2.32; O -2.18 -2.46 -0.71; O -3.11 0.39 -1.32", "H's_wavenumbers_cm⁻¹": [3294, 1138, 741], "formation_energy_eV": {"r²SCAN": -1.2, "HSE06": -1.0, "DD-PBE0": -0.54, "HISS": -0.63, "HSE06, relaxed": -0.96}, "of_which_the_images'_correction_in_r²SCAN_eV": 0.14, "to_add_for_a_free_energy_eV": {"for its H, against 0.05 bar of H₂": {"250 °C": 0.56}}}, {"charge": "0", "searched_without": "any start from the hydroxyl beside trapped electrons, which with one electron may be a form too, and the lowest", "starting_structures": "2, of which 1 trapped their charge elsewhere in the film and 1 gave electrons to the conduction band", "no_form": "r²SCAN found none here, and the hybrids weren't tried."}, {"charge": "−1", "searched_as": "H⁻ on metal", "starting_structures": "45, of which 11 went to another place or bonding and 10 gave electrons to the conduction band", "hydrogen_is": "H on metal", "hydrogen": [{"nearest_O_Å": 2.444, "its_metals": "Ga at 1.62 Å (4 O), Zn at 2.02 Å (4 O)", "Bader_charge_e": -0.46}], "from_the_chosen_site_Å": 3.49, "film's_change": {"furthest_move": "Zn by 0.80 Å", "move_over_0.5_Å": "1 Zn", "bonds_broken": "1 Zn–O", "bonds_made": "1 Zn–O"}, "atoms_within_3.5_Å_xyz": "H 0.00 0.00 0.00; Ga 1.37 -0.25 0.82; Zn -0.73 1.60 0.99; O 1.17 1.80 1.17; O 1.44 -1.98 -0.23; O -1.94 -1.53 -0.60; Ga -0.25 -2.40 -1.04; O -1.98 1.64 -0.56; O 1.21 -0.47 2.65; O -1.99 0.51 2.17; O 0.33 -1.46 -2.65; Zn -2.66 -1.04 1.18; In -2.66 0.10 -1.78; O 3.21 -0.22 0.40; In 1.10 0.40 -3.27; Zn 3.00 -1.32 -1.22", "H's_wavenumbers_cm⁻¹": [1686, 1045, 478], "highest_filled_Kohn–Sham_level_with_over_8%_on_H,_where_near_or_over_the_valence_edge_eV": {"r²SCAN": -1.25, "HSE06": -2.21, "DD-PBE0": -3.29, "HISS": -3.06, "HSE06, relaxed": -2.26}, "formation_energy_eV": {"r²SCAN": 0.94, "HSE06": 0.8, "DD-PBE0": 0.32, "HISS": 0.38, "HSE06, relaxed": 0.77}, "of_which_the_images'_correction_in_r²SCAN_eV": 0.12, "to_add_for_a_free_energy_eV": {"for its H, against 0.05 bar of H₂": {"100 °C": 0.31, "250 °C": 0.43}}}, {"charge": "−1", "searched_as": "a hydroxyl beside two trapped electrons", "starting_structures": "98, of which 30 gave electrons to the conduction band, 17 went to another place or bonding and 5 trapped their charge elsewhere in the film", "hydrogen_is": "a hydroxyl", "hydrogen": [{"nearest_O_Å": 0.967, "next_O_Å": 2.27, "between_those_O_Å": 3.13, "nearest_O's_metals": "Zn at 1.96 Å (5 O), In at 2.12 Å (4 O)", "Bader_charge_e": 0.56}], "trapped_electrons": {"in_a_bond_whose_level_is_mixed_with_r²SCAN's_highest_valence_state,_or_lies_under_it": "Ga with 2 O (and gains 0.86 e), Ga with 3 O (and gains 0.42 e)", "closest_of_those_metals": "Ga–Ga at 2.46 Å, against 3.41 in the perfect film"}, "from_the_chosen_site_Å": 2.26, "film's_change": {"furthest_move": "In by 1.83 Å", "move_over_0.5_Å": "2 In, 3 Ga and 8 O", "bonds_broken": "2 In–O and 4 Ga–O", "bonds_made": "2 In–O and 3 Zn–O"}, "atoms_within_3.5_Å_xyz": "H 0.00 0.00 0.00; O 0.74 -0.26 -0.56; O -1.50 -0.60 1.60; O -1.05 1.93 -0.77; Zn -0.08 -0.91 -2.23; Ga 0.13 -1.68 1.79; O 1.41 -0.41 2.06; In 1.65 1.57 -1.14; In -2.46 1.15 0.63; O -1.23 -2.35 -1.19; Ga 0.09 -3.21 -0.14; In -2.72 -2.00 0.20; O 1.36 0.79 -3.03; O -1.60 0.04 -3.03; Zn 3.20 -0.32 1.20", "H's_wavenumbers_cm⁻¹": [3710, 890, 685], "trapped_electrons'_Kohn–Sham_level_eV": {"HSE06": -1.93, "DD-PBE0": -2.96, "HISS": -2.64, "HSE06, relaxed": -1.99}, "formation_energy_eV": {"r²SCAN": 0.76, "HSE06": 0.56, "DD-PBE0": 0.12, "HISS": 0.29, "HSE06, relaxed": 0.52}, "of_which_the_images'_correction_in_r²SCAN_eV": 0.14, "relaxed_at_+1,_in_r²SCAN_at_the_lower_cutoff": {"over_the_form_given_at_+1_eV": 0.49, "film's_furthest_atom_from_its_first_place_Å": 1.72}}], "level_(+1/−1)_from_the_conduction_edge_eV": {"r²SCAN": 0.98, "HSE06": 0.78, "DD-PBE0": 0.33, "HISS": 0.46, "HSE06, relaxed": 0.74}, "that_level_with_each_form_at_−1_eV": {"searched as H⁻ on metal": {"r²SCAN": 1.07, "HSE06": 0.9, "DD-PBE0": 0.43, "HISS": 0.51, "HSE06, relaxed": 0.86}, "searched as a hydroxyl beside two trapped electrons": {"r²SCAN": 0.98, "HSE06": 0.78, "DD-PBE0": 0.33, "HISS": 0.46, "HSE06, relaxed": 0.74}}, "stable_charge_at_the_conduction_edge,_before_any_hop": {"r²SCAN": "+1", "HSE06": "+1", "DD-PBE0": "+1", "HISS": "+1", "HSE06, relaxed": "+1"}, "those_methods_agree_on_it": true, "notes": ["In the second form at −1, the film doesn't go back once the defect is undone, but in r²SCAN stays 0.61 eV over where it began."], "note_on_the_runs": "A run of rough relaxations has up to four, with the time of all and the steps of the longest.", "run_times": ["rough r²SCAN relaxations of a search, in our DFT code, 32 runs (168 to 169 atoms): 52 to 759 s each on 8 vCPUs (AMD EPYC, Intel Xeon).", "relaxations with a learned potential, and not DFT, 2 runs (169 atoms): 5 to 6 s each on one shared H100.", "r²SCAN relaxation and single point, in our DFT code, 6 runs (168 to 169 atoms): 179 to 279 s each on 8 vCPUs (AMD EPYC, Intel Xeon).", "single points in HSE06, DD-PBE0, HISS, with the search for lower states, in our DFT code, 3 runs (168 to 169 atoms): 43 to 64 s each on one H200.", "HSE06 relaxation and single point, in our DFT code, 3 runs (168 to 169 atoms): 19 to 26 s each on one H200.", "r²SCAN force constants by finite differences, in our DFT code, 3 runs (169 atoms): 269 to 506 s each on 8 vCPUs (AMD EPYC, Intel Xeon).", "the molecule H₂ in each method, in our DFT code (2 atoms): 53 s on one H200.", "rough r²SCAN relaxations of a search, in our DFT code, 27 runs (168 to 169 atoms): 259 to 3,330 s each on 4 vCPUs (AMD EPYC, Intel Xeon).", "single points in HSE06, DD-PBE0, HISS, with the search for lower states, in our DFT code (169 atoms): 48 s on one H100.", "HSE06 relaxation and single point, in our DFT code (169 atoms): 23 s on one H100.", "single points in r²SCAN, HSE06, DD-PBE0, HISS, with the search for lower states, in our DFT code (168 atoms): 119 s on one H200.", "single points in HSE06, with the search for lower states, in our DFT code (168 atoms): 36 s on one H200."]}